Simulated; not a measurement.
{"formula": "Zn2GeSiN4", "space_group": "I-4", "property": "point defect", "of": {"defect": "N vacancy"}, "method": {"name": "HSE06 supercell at one k-point, with the atoms held where r²SCAN left them after a search in PBEsol, and corrected for its size", "program": "VASP 6.6.1, with our DFT code for the band gap and the permittivities, and pydefect 0.10.1 for the correction", "known_error": "Seven anion vacancies' levels were 0.5 eV from measured ones on average."}, "notes": ["Charges from +3 to −1 were calculated, in a supercell of 80 atoms whose images lie 9.6 Å apart. There, at one mean-value k-point, away from Γ, VASP relaxed 13 defect structures with PBEsol, and then, with r²SCAN, the best at each charge that the defect held. A relaxation stops, often at its first step in the second functional, once it is predicted to gain under 4 meV more in the first or 8 meV in the second, and that gain is counted. One that runs out of steps may have up to 50 meV left. The size correction (after Kumagai and Oba) uses a static permittivity of 9.5 to 9.8 by axis.", "The remaining notes are on the crystal's structure and ground state.", "The gap in r²SCAN is typically 20 to 30% too narrow, by our tests."], "caution": "Some of these results are doubtful; see the notes after them.", "values": {"host_band_gap_eV": 4.0, "stable_charges": [3, 1, 0, -1], "further_charges_may_be_stable": true, "transition_levels": [{"charges": "+3/+1", "above_valence_band_eV": 0.57, "below_conduction_band_eV": 3.44}, {"charges": "+1/0", "above_valence_band_eV": 3.13, "below_conduction_band_eV": 0.87}, {"charges": "0/-1", "above_valence_band_eV": 3.53, "below_conduction_band_eV": 0.48}]}, "structure": {"cell": {"a": 4.496, "c": 8.515}, "sites": [["Zn", "2a", 0, 0, 0], ["Zn", "2c", 0, 0.5, 0.25], ["Ge", "2b", 0, 0, 0.5], ["Si", "2d", 0, 0.5, 0.75], ["N", "8g", 0.2059, 0.2607, 0.6299]], "relaxed_in": "r²SCAN", "starting_structure": "a calculated one from the Open Quantum Materials Database"}, "ground_state": {"method": "r²SCAN", "program": "our DFT code", "energy_above_hull_meV_per_atom": 9, "magnetic_order": "none"}, "notes_on_the_results": {"notes": ["VASP then ran HSE06 on five of the defect's structures and on the perfect cell, with the atoms held. Those are the states that were stable in r²SCAN or might become so, and the hybrid hasn't tested any other charge. The valence-band top is the perfect cell's highest level, moved by r²SCAN's step from its k-point to the true top, and the gap of 4.0 eV is HSE06's by our DFT code.", "As the Fermi level rises through the gap, the defect's charge goes from +3 to +1, then 0, then −1. (+3/+1) lies 0.57 eV above the valence-band top and 3.44 eV below the conduction-band bottom. It takes more than one electron at once, but there the charge +2 lies 0.05 eV higher, so near that a negative U isn't shown. (+1/0) lies 3.13 eV above the valence-band top and 0.87 eV below the conduction-band bottom. (0/−1) lies 3.53 eV above the valence-band top and 0.48 eV below the conduction-band bottom.", "Counting from the valence-band top, the study from r²SCAN's energies, in the same gap, has (+3/+2) at 0.59 eV; (+2/+1) at 0.62 eV; (+1/0) at 3.13 eV; (0/−1) at 3.57 eV.", "At a charge of +3, its nearest Si (at first 1.75 Å away) moves about 0.45 Å outwards, its nearest Ge (at first 1.86 Å away) moves about 0.4 Å outwards, and its 2 nearest Zn (at first 2.04 Å away) move about 0.3 Å outwards. At a charge of +1, its nearest Si (at first 1.75 Å away) moves about 0.1 Å outwards, its nearest Ge (at first 1.86 Å away) moves about 0.15 Å inwards, and its 2 nearest Zn (at first 2.04 Å away) move about 0.1 Å outwards. At a charge of 0, with one unpaired electron and 50% of the atoms' spin on one Ge and one Si, its nearest Si (at first 1.75 Å away) moves about 0.05 Å outwards, its nearest Ge (at first 1.86 Å away) moves about 0.05 Å inwards, and its 2 nearest Zn (at first 2.04 Å away) move about 0.1 Å inwards. At a charge of −1, its nearest Si (at first 1.75 Å away) moves by under 0.05 Å on average, its nearest Ge (at first 1.86 Å away) moves about 0.05 Å inwards, and its 2 nearest Zn (at first 2.04 Å away) move about 0.25 Å inwards.", "HSE06 often makes so wide a gap too narrow, by a few tenths of an eV or, in the widest, by over 2 eV, so levels may lie further from one edge or both than is given, and one just inside the true gap may be missed.", "Another form of this crystal is 4 meV per atom lower, so this one may be unstable to a distortion that this supercell can't hold."]}, "run_times": {"this_property": ["Our DFT code, r²SCAN single point (8 atoms, 5×5×5 k-mesh): 5 s on 4 vCPUs (AMD EPYC).", "Our DFT code, HSE06 single point with band energies (8 atoms, 75 k-points, bands at 3 k-points): 25 s on 16 vCPUs (AMD EPYC).", "Our DFT code, r²SCAN single point with band energies (8 atoms, 245 k-points, bands at 4 k-points): 7 s on 4 vCPUs (AMD EPYC).", "Our DFT code, r²SCAN DFPT Γ-point phonons, permittivity and Born charges with their ground state (8 atoms, 5×5×5 k-mesh, further k-points of its own for the field's response): 21 s on 16 vCPUs (Intel Xeon).", "pydefect, finite-size charge corrections, 18 runs: 2 to 3 s each on 4 vCPUs (AMD EPYC), summing to 49 s.", "Its runs, timed or not, include those on the perfect crystal, and the semilocal search for the defect's structures."]}}